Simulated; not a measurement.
{"formula": "Ca2LaMoO6", "space_group": "P2_1/c", "property": "band gap and magnetic moments under pressure", "method": {"name": "r²SCAN+U (U = 2.7 eV on Mo), from cells of slightly less and more volume with the shape and atoms relaxed, at 0 K", "program": "dft", "known_error": "In our tests of r²SCAN on nine mostly stiff crystals without moments, the gap's dE/d ln V was on average 1.0 eV from the measured one and its dE/dP 7 meV per GPa, though a soft crystal's error per GPa can be many times that, and those tests say nothing of a magnet's slopes."}, "notes": ["The remaining notes are on the crystal's structure and ground state.", "The gap in r²SCAN+U may be too narrow, but a U on Mo or W can also open a gap in a crystal that is really a metal.", "r²SCAN+U can choose the wrong magnetic order, or give one to a crystal that really has none.", "A U can give moments to a compound with one d electron that really has none, as it does the metal SrVO₃, and VO₂, whose ions really pair."], "caution": "Some of these results are doubtful; see the notes after them.", "structure": {"cell": {"a": 5.608, "b": 5.981, "c": 9.964, "beta": 124.37}, "sites": [["Ca", "4e", 0.2283, 0.0523, 0.7379], ["La", "2a", 0, 0, 0], ["Mo", "2d", 0.5, 0, 0.5], ["O", "4e", 0.1694, 0.1598, 0.4566], ["O", "4e", 0.2492, 0.7197, 0.4149], ["O", "4e", 0.3999, 0.0769, 0.2755]], "relaxed_in": "r²SCAN+U (U = 2.7 eV on Mo)", "starting_structure": "a guess, made by putting other elements into a known structure and scaling its cell"}, "values": {"gap_slope_with_pressure_meV_per_GPa": -3.8, "gap_slope_with_log_volume_eV": 0.51, "least_direct_gap_slope_with_log_volume_eV": 0.49, "log_moment_slope_with_log_volume": 0.36, "hydrostatic_bulk_modulus_GPa": 133}, "ground_state": {"method": "r²SCAN+U", "program": "dft", "energy_above_hull_meV_per_atom": 85, "band_gap_eV": 0.97, "magnetic_order": "ferromagnetic", "kind_of_order_is_decided_in_this_method": false}, "notes_on_the_results": {"notes": ["With 2% less and more volume (steps of 0.02 in ln V), and the shape and atoms relaxed, in the same magnetic order, the pressure changes by +2.76 and −2.55 GPa, which is a bulk modulus of 133 GPa. Each 1% of volume changes a by 0.32%, b by 0.25% and c by 0.39%, and the angles too.", "The r²SCAN+U gap changes by −9 meV when squeezed and by +11 meV when stretched, so dE/d ln V is 0.51 eV and dE/dP is −3.8 meV per GPa.", "The least direct gap changes by −9 meV when squeezed and by +11 meV when stretched, so its dE/d ln V is 0.49 eV and its dE/dP is −3.7 meV per GPa.", "The integral of the spin density's size, which is 0.12 μB per atom, changes by −0.77% when squeezed and by +0.67% when stretched, so d ln m/d ln V is 0.36. The net moment doesn't change.", "A slope of under 1 eV in the volume is within the method's error, so even its sign is unsure.", "The remaining notes are on the crystal's structure and ground state.", "The crystal's relaxation moved far from the starting structure.", "The magnetic order is undecided, since the lowest states are too close to rank with confidence.", "The gap depends on the order: in r²SCAN+U and on the same k-points, another state, with opposed spins and no net moment, has a gap that is 0.37 eV wider."]}, "run_times": {"this_property": ["r²SCAN+U relaxation in a fixed cell, 7 runs (20 atoms, 150 k-points, spin-polarised): from 27 s (1 step) to 82 s (6 steps) on 16 vCPUs (AMD EPYC), summing to 6.6 min.", "r²SCAN+U single point with band energies, 3 runs (20 atoms, 150 k-points, bands at 57 k-points, spin-polarised): 28 to 33 s each on 16 vCPUs (AMD EPYC), summing to 92 s.", "Together these used 2.2 vCPU-hours."]}}